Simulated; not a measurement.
{"formula": "Y3RhAu2Zn3", "space_group": "P-62m", "property": "optical response and colour of a metal", "method": {"name": "r²SCAN", "program": "dft", "known_error": "In our tests on 21 metals, its reflectance near 633 nm missed the measured one by 4 percentage points in the median, but by 19 to 28 in copper, TiN and AuAl₂, and in an earlier test by 38 in VN."}, "notes": ["The spectrum is that of independent particles, without local fields or spin–orbit coupling. The free electrons' damping isn't calculated, but taken as 0.1 eV. The transitions between bands are smeared by 0.1 eV, and their lifetimes, which would smooth peaks and dips, are left out.", "A reflectance is a flat surface's at normal incidence, and the colour is that of its mirror reflection in daylight. They and ε are means over polarisations. The film is free-standing and has that mean ε, and the sunlight is AM1.5G. The sphere is far smaller than the wavelength, and a value for a range is a mean over photon energy. The dip is the lowest clear local minimum from 390 to 750 nm, and its place is only rough.", "r²SCAN puts the filled d bands of Au too high, so any transitions from them begin too low, in a true metal by some tenths of an eV.", "The lowest plasmon is taken as the first energy at which ε₁ rises through zero with an ε₂ under 2, or under 5 if that zero is sharp. The strongest peak of energy loss can lie far higher. Over 8 eV ε₁ often grazes zero, so the plasmon can be many eV wide, and another zero could have counted. Its energy hasn't been tested against measurement."], "structure": {"cell": {"a": 7.22, "c": 4.009}, "sites": [["Y", "3f", 0.3968, 0, 0], ["Rh", "1a", 0, 0, 0], ["Au", "2d", "1/3", "2/3", 0.5], ["Zn", "3g", 0.7661, 0, 0.5]], "relaxed_in": "r²SCAN", "starting_structure": "a calculated one from the Open Quantum Materials Database"}, "values": {"unscreened_plasma_energy_of_free_electrons_eV": 3.97, "least_unscreened_plasma_energy_over_polarisations_eV": 3.41, "polarisation_of_plasmon_and_onset": "along c", "lowest_plasmon_eV": 13.32, "interband_onset_eV": null, "reflectance_percent": {"450 nm": 56, "550 nm": 46, "633 nm": 61, "650 nm": 62}, "permittivity_at_633_nm": {"ε1": -7.2, "ε2": 12}, "dip_in_reflectance": {"wavelength_nm": 550, "reflectance_percent": 46}, "interband_ε2": {"0.5 eV": 88, "0.75 eV": 58, "1 eV": 34, "1.25 eV": 26, "1.5 eV": 16, "2 eV": 11, "3 eV": 10, "5 eV": 6.3}, "plasmonic_quality_−ε1/ε2_at_633_nm": 0.6, "colour_CIELAB": {"L*": 76, "a*": 9, "b*": -5, "C*": 10}, "sunlight_absorbed_by_an_opaque_piece_percent": 37, "daylight_through_a_10_nm_film_percent": 35, "width_of_hyperbolic_range_eV": 0.0, "absorption_of_a_small_sphere_in_water_um2_per_um3": {"400 to 700 nm": 22, "700 to 1350 nm": 5.6}, "mean_interband_ε2_from_800_to_2500_nm": 41}, "ground_state": {"method": "r²SCAN", "program": "dft", "energy_above_hull_meV_per_atom": 21, "magnetic_order": "none"}, "notes_on_the_results": {"notes": ["The free electrons' plasma energy is 3.97 eV (3.4 across c and 4.9 along c). The plasmon is given for light polarised along c, where the crystal conducts best. That polarisation's ε₁ first rises through zero at 3.46 eV, but with an ε₂ of 5.1 that is too damped to count as a plasmon. The lowest zero that is sharp, or has little loss, is the plasmon at 13.32 eV.", "Up to 8 eV, the mean ε₂ of the transitions between bands has local peaks of 15 at 2.5 eV and 5.1 at 7.6 eV. For light polarised along c, the ε₂ of the transitions between bands is already over 1 at 0.3 eV, the lowest energy that is looked at, so no onset is given. A clear window, in which it stays under 1 just above the plasmon, is looked for only where the plasmon lies under 5 eV.", "Between 0.5 and 5 eV, a small sphere of it in water absorbs with its most prominent peak at 2.11 eV, where its cross-section for each volume is 22 μm² per μm³ and ε is −2.5 + 9.5i for the polarisation that absorbs most. By 5 eV that cross-section has risen further, to 64. The sphere's plasmon needs ε₁ near −3.5 and a small ε₂.", "From 7.01 eV to 7.47 eV, ε₁ is negative for one polarisation and positive for another, and that is the widest of several such stretches. But to count as hyperbolic it has to be larger in size than ε₂ in both, and no such range is 0.05 eV wide. Within that stretch it comes nearest at 7.12 eV, where ε is −0.39 + 3.9i across c and 0.43 + 3.7i along c."]}, "run_times": {"this_property": ["r²SCAN single point with independent-particle optics (9 atoms, 396 k-points, 138 bands, k·p interpolation between the k-points): 97 s on 4 vCPUs (AMD EPYC)."]}}